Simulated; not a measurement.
{"material": "amorphous Sb₃₇Ge₁₄S₄₉", "nominal_atomic_percent": {"Ge": 14.0, "S": 49.0, "Sb": 37.0}, "how_its_cells_were_made": "A learned potential (a NEP) cooled 6 melts of about 100 atoms (starting temperature 1200 K) at 0.7 K/ps, under 0.3 GPa, and another, PET-MAD, annealed them. VASP, in r²SCAN+rVV10 without spin, then relaxed each glass's atoms and volume at 0 K. The melts were cooled under a load, which was chosen to bring six trial glasses near their measured densities. So fast a quench leaves more disorder than a real glass has, and the composition may really crystallise or unmix.", "cell": "Number 1 of 6. One cell's values scatter about the glass's.", "atoms_in_the_cell": {"Ge": 14, "S": 48, "Sb": 36}, "structure": {"method": "A learned potential's quench, last relaxed in r²SCAN+rVV10 by our DFT code.", "cubic_cell_side_angstrom": 13.888, "positions_angstrom": {"Ge": [[5.97, 4.2, 2.29], [11.57, 4.93, 12.71], [6.2, 0.63, 10.88], [10.04, 8.38, 6.79], [0.45, 1.37, 6.95], [11.16, 6.42, 9.52], [6.89, 12.46, 8.3], [11.91, 3.6, 5.97], [3.61, 8.04, 4.23], [13.89, 4.34, 8.74], [0.24, 12.35, 9.01], [1.74, 7.91, 0.91], [7.1, 8.62, 13.25], [10.71, 8.3, 12.71]], "S": [[10.53, 4.67, 10.73], [4.71, 5.87, 13.21], [6.99, 5.09, 7.47], [4.49, 1.24, 12.16], [10.09, 6.24, 7.59], [10.49, 8.33, 10.47], [5.57, 7.2, 4.98], [1.05, 3.41, 10.46], [1.62, 13.88, 9.78], [9.2, 9.74, 13.36], [12.64, 5.64, 5.42], [13.66, 5.65, 12.69], [1.18, 1.21, 13.04], [10.56, 0.59, 1.89], [5.08, 0.93, 1.75], [6.91, 6.23, 1.94], [12.93, 13.23, 7.33], [1.77, 1.82, 2.43], [10.33, 6.41, 0.01], [9.45, 3.93, 2.38], [1.68, 4.26, 7.26], [13.36, 6.47, 9.16], [1.32, 10.52, 8.43], [3.77, 7.73, 2.04], [6.63, 2.77, 10.34], [10.06, 0.8, 9.93], [3.44, 10.19, 4.83], [3.79, 4.42, 2.74], [12.09, 3.15, 8.18], [1.82, 0.04, 5.42], [12.82, 8.84, 13.21], [6.22, 12.1, 13.5], [6.22, 9.0, 11.21], [8.17, 9.01, 7.84], [5.16, 12.89, 9.66], [12.64, 11.71, 10.55], [7.0, 9.93, 2.82], [4.35, 1.51, 7.41], [9.76, 3.14, 5.7], [1.73, 10.65, 12.08], [13.21, 2.14, 4.96], [11.86, 9.48, 7.37], [11.29, 2.82, 13.29], [9.54, 13.78, 6.44], [9.64, 8.3, 4.6], [6.54, 3.62, 4.43], [1.8, 7.26, 5.33], [8.36, 11.64, 9.92]], "Sb": [[3.28, 11.76, 2.89], [11.88, 8.4, 3.35], [7.15, 0.84, 6.84], [6.86, 2.23, 0.65], [0.41, 5.42, 1.18], [8.38, 11.92, 2.65], [10.58, 12.66, 8.55], [13.75, 1.32, 10.98], [12.1, 2.55, 1.75], [13.22, 11.2, 0.1], [0.83, 10.09, 2.25], [4.17, 13.39, 13.85], [8.61, 5.0, 4.47], [7.27, 5.88, 13.41], [6.74, 10.51, 6.48], [2.62, 3.52, 0.77], [3.76, 1.66, 4.95], [4.45, 5.19, 10.87], [3.58, 13.03, 7.08], [1.07, 4.91, 4.93], [2.53, 7.25, 10.26], [5.3, 10.12, 0.98], [12.22, 12.39, 4.21], [4.49, 8.01, 8.26], [0.13, 0.41, 1.27], [8.21, 3.04, 8.49], [0.21, 9.5, 10.5], [8.58, 1.66, 2.92], [11.1, 10.9, 2.1], [13.31, 9.94, 5.29], [6.65, 6.94, 9.85], [4.68, 5.58, 6.64], [3.28, 8.74, 12.61], [8.62, 13.43, 11.58], [5.3, 13.09, 4.67], [9.44, 11.49, 5.3]]}}, "density": {"method": "The volume that VASP's r²SCAN+rVV10 gave after the learned potential's quench.", "known_error": "It was about 4% under the measured density in 32 chalcogenide glasses and films.", "g_per_cm3": 4.3}, "thermal_conductivity": {"method": "Calculated by the harmonic theory of Allen and Feldman, in r²SCAN+rVV10 without spin, by our plane-wave PAW DFT code. That relaxed the cell's atoms again at its volume, to 0.003 eV/Å, and found its force constants by perturbation theory, at 300 eV and Γ. They were interpolated to 4×4×4 wavevectors, with the long-ranged forces of the Born charges. A mode's diffusivity sums its couplings to the others by the heat flux, and we gave that sum's delta function a Gaussian's standard deviation of 0.48 meV, which is four spacings of the lower half of the modes. The modes have Bose–Einstein statistics, and the structure is frozen at every temperature. Anharmonicity, the long free paths of sound waves, any electrons' heat and a film's interfaces are left out.", "known_error": "It usually reads low, and it failed its check on changes. For about 35 chalcogenide glasses and films at room temperature, it gave a median of about 0.75 of the measured value, and 0.6 to 1.15 for eight in ten. Most bulk selenides read about 0.7, as did Ge₂Sb₂Te₅, the best-measured film, while one laboratory's films and two Te-rich glasses mostly read high. It followed the changes among bulk Ge–Ga–Se glasses, but among like tellurides it did worse than assuming none. Other temperatures are unchecked, and many such glasses soften or crystallise below 600 K.", "at_300_k_w_per_m_k": 0.18, "along_x_y_and_z_at_300_k_w_per_m_k": [0.195, 0.166, 0.177], "by_temperature_w_per_m_k": {"100 K": 0.152, "150 K": 0.166, "200 K": 0.173, "250 K": 0.177, "300 K": 0.18, "400 K": 0.182, "500 K": 0.183, "600 K": 0.184}}, "dielectric_response": {"method": "Perturbation theory in r²SCAN+rVV10 by our DFT code, on one shifted k-point, with the ions' part from the harmonic modes at Γ. One soft mode can dominate that part in a cell.", "known_error": "These weren't checked against measurements, and defect levels in a quenched cell's gap can inflate them. In 99 chalcogenide cells the electronic constant was a median 6% above that of a method in VASP, and the static one 9%. In this cell, the program warned that the k-points may be too few for this response.", "electronic_dielectric_constant": 12.8, "static_dielectric_constant": 27.7, "mean_born_charges_e": {"Ge": 2.71, "S": -2.11, "Sb": 1.76}}, "run_times": ["r²SCAN+rVV10 relaxation, perturbation theory with a field and Allen–Feldman sums in our DFT code (98 atoms): 637 s on 16 vCPUs (AMD EPYC)."]}